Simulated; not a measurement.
{"formula": "LaAu3Ge2", "space_group": "C2/m", "property": "plasma frequency and Fermi velocity", "method": {"name": "r²SCAN", "program": "The DFT code and BoltzTraP2 26.3.1", "known_error": "In our tests on 28 metals, its plasma frequencies missed the measured ones by 13% in the median and were mostly too high, most of all in the magnets Fe and FeSn, at 1.7 and 2.6 times the measured."}, "notes": ["BoltzTraP2 interpolated the bands from 1130 irreducible k-points. The sums over the Fermi surface are at 300 K, without spin–orbit coupling. The plasma frequency is Drude's, unscreened. All electrons are taken to have one mean free path λ, which isn't calculated. Correlations that make electrons heavier are left out."], "structure": {"cell": {"a": 16.993, "b": 4.494, "c": 10.131, "beta": 104.65}, "sites": [["La", "2a", 0, 0, 0], ["La", "4i", 0.1717, 0, 0.7067], ["Au", "2d", 0, 0.5, 0.5], ["Au", "4i", 0.015, 0, 0.3423], ["Au", "4i", 0.1919, 0, 0.363], ["Au", "4i", 0.3384, 0, 0.0576], ["Au", "4i", 0.3788, 0, 0.8092], ["Ge", "4i", 0.1965, 0, 0.1], ["Ge", "4i", 0.3415, 0, 0.5321], ["Ge", "4i", 0.4758, 0, 0.2259]], "relaxed_in": "r²SCAN", "starting_structure": "a calculated one from the Alexandria database"}, "values": {"plasma_frequency_eV": 3.47, "rms_fermi_velocity_1e5_m_per_s": 5.9, "resistivity_times_mean_free_path_1e-16_ohm_m2": 25.5, "lowest_plasma_frequency_eV": 2.3, "highest_plasma_frequency_eV": 4.58, "resistivity_times_mean_free_path_along_best_axis_1e-16_ohm_m2": 15.1, "resistivity_times_mean_free_path_along_worst_axis_1e-16_ohm_m2": 50.8}, "ground_state": {"method": "r²SCAN", "program": "dft", "energy_above_hull_meV_per_atom": 15, "magnetic_order": "none"}, "notes_on_the_results": {"notes": ["The plasma frequency is 4.58 eV along b, 3.13 at 11° from the normal to the ab plane and 2.30 at 11° from a, with a root mean square of 3.47. On their own k-mesh, these sums have 0.27 states per eV and atom at the Fermi level.", "The resistivity times λ is 15.1 × 10⁻¹⁶ Ω m² along b, 31.9 at 13° from the normal to the ab plane and 50.8 at 13° from a, with a harmonic mean of 25.5."]}, "run_times": {"this_property": ["r²SCAN single point with band energies, 8 runs (18 atoms, 120 k-points): from 14 s (bands at 69 k-points) to 75 s (bands at 320 k-points) on 16 vCPUs (AMD EPYC), summing to 6.8 min.", "BoltzTraP2, band interpolation and Boltzmann transport, 4 runs (18 atoms, 8 bands): from 3 s (69 irreducible k-points) to 7 s (1,130 irreducible k-points) on 4 vCPUs (Intel Xeon), summing to 17 s.", "Together these used 1.8 vCPU-hours."]}}